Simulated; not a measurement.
{"formula": "IrAs3", "space_group": "Im-3", "property": "point defect", "of": {"defect": "Si on As's site"}, "method": {"name": "DD-RSH-CAM supercell at one k-point, with the atoms held where r²SCAN left them after a search in PBEsol, and corrected for its size", "program": "VASP 6.6.1, with our DFT code for the band gap and the permittivities, and pydefect 0.10.1 for the correction", "known_error": "Four deep acceptors' levels were 0.4 to 1.2 eV deeper than measured."}, "notes": ["Those differ slightly, which adds to the error of any difference between the runs, and can by itself fail a check.", "Charges from +1 to −1 were calculated, in a supercell of 64 atoms whose images lie 12.0 Å apart. There, at one mean-value k-point, away from Γ, VASP relaxed eight defect structures with PBEsol, and then, with r²SCAN, the best at each charge that the defect held. A relaxation stops, often at its first step in the second functional, once it is predicted to gain under 4 meV more in the first or 8 meV in the second, and that gain is counted. One that runs out of steps may have up to 50 meV left. The size correction (after Kumagai and Oba) uses a static permittivity of 18.9, from our DFT code's perturbation theory with r²SCAN. That functional gives this crystal a direct gap of only 0.39 eV, so the permittivity is a rough one, from a coarse k-mesh that avoids the points of high symmetry.", "This method can miss carriers that trap themselves on low-spin Co in its oxides, so it may miss one on Ir here, and a shallow level may in truth be deep.", "Only the nearest neighbours are listed, so longer bonds may be left out.", "A shallow level's depth isn't the hybrid's own, since the model takes its mass and permittivity from the study in r²SCAN."], "caution": "Some of these results are doubtful; see the notes after them.", "structure": {"cell": {"a": 8.514}, "sites": [["Ir", "8c", 0.25, 0.25, 0.25], ["As", "24g", 0, 0.1451, 0.3479]], "relaxed_in": "r²SCAN", "starting_structure": "a measured one from the Crystallography Open Database"}, "values": {"host_band_gap_eV": 0.51, "stable_charges": [0, -1], "transition_levels": [{"charges": "0/-1", "above_valence_band_eV": 0.0, "below_conduction_band_eV": 0.51, "kind": "shallow acceptor"}]}, "ground_state": {"method": "r²SCAN", "program": "our DFT code", "energy_above_hull_meV_per_atom": 0, "magnetic_order": "none"}, "notes_on_the_results": {"notes": ["VASP then ran DD-RSH-CAM on two of the defect's structures and on the perfect cell, with the atoms held. Those are the states that were stable in r²SCAN or might become so, and the hybrid hasn't tested any other charge. The valence-band top is the perfect cell's highest level, moved by r²SCAN's step from its k-point to the true top, and the gap of 0.5 eV is DD-RSH-CAM's by our DFT code. These values leave out spin–orbit coupling, which widens the ground state's gap by 0.03 eV. DD-RSH-CAM's share of exact exchange falls from 100% at short range to 6% at long range, which is the inverse of the crystal's electronic permittivity, and is half way between at 0.4 Å. Where a band edge is made of d levels whose shell isn't full, DD-RSH-CAM's gap can be far too wide: by 1 to 3 eV in the monoxides from MnO to NiO (Liu et al., 2020, J. Phys.: Condens. Matter 32, 015502). In our tests it is 0.7 eV too wide in TiO₂, whose shell is empty, and in LiCoO₂, whose cobalt has no moment, it is 6.5 eV where HSE06 gives 4.2.", "As the Fermi level rises through the gap, the defect's charge goes from 0 to −1. (0/−1) is shallow: no deeper state of its hole was found, and a hydrogen-like model with a calculated band mass of 0.089 free-electron masses binds it by under 0.01 eV. No positive state was found to be stable in the gap.", "Counting from the valence-band top, the study from r²SCAN's energies, in HSE06's gap of 0.8 eV, has (0/−1) shallow, under 0.01 eV from the valence-band top by a hydrogen-like model.", "At a charge of −1, it has 2 Ir at 2.40 Å and 2 As at 2.43 to 2.54 Å, where As had 2 Ir at 2.45 Å and 2 As at 2.47 to 2.59 Å.", "In DD-RSH-CAM some of the charge is in a band at a charge of 0, so that state is left out.", "These further numbers aren't settled. A state at a charge of 0 isn't counted, since some of the charge is in a band. If it is counted, then by DD-RSH-CAM's own states, at 0 and −1, (0/−1) lies 0.74 eV inside the valence band. The energy of so spread a hole depends on the cell. At its one k-point, the perfect crystal's highest filled level lies 1.03 eV below the valence-band top, and the hole gains up to 0.11 eV by exchange with itself.", "The remaining notes are on the crystal's structure and ground state.", "In r²SCAN, a gap as narrow as this crystal's is often half the real one, or less."]}, "run_times": {"this_property": ["Our DFT code, r²SCAN DFPT permittivity and Born charges with their ground state (16 atoms, 5×5×5 k-mesh, 9×9×9 k-mesh for the density and further k-points of its own for the field's response): 80 s on 16 vCPUs (AMD EPYC).", "Our DFT code, RPA@r²SCAN dielectric matrix at one q-point with its ground state (16 atoms, 2 k-points, 1,287 empty bands, 150 eV screening cutoff): 42 s on 16 vCPUs (AMD EPYC).", "Our DFT code, DD-RSH-CAM single point (16 atoms, 4×4×4 k-mesh): 76 s on 16 vCPUs (AMD EPYC).", "Our DFT code, r²SCAN single point (16 atoms, 3×3×3 k-mesh): 6 s on 4 vCPUs (AMD EPYC).", "Our DFT code, HSE06 single point (16 atoms, 4×4×4 k-mesh): 39 s on 16 vCPUs (AMD EPYC).", "Our DFT code, r²SCAN single point with band energies (16 atoms, 4×4×4 k-mesh, bands at 4 k-points): 13 s on 4 vCPUs (AMD EPYC).", "Our DFT code, r²SCAN DFPT permittivity and Born charges with their ground state (16 atoms, 3×3×3 k-mesh): 4.1 min on 16 vCPUs (AMD EPYC).", "Our DFT code, r²SCAN DFPT Γ-point phonons with their ground state (16 atoms, 3×3×3 k-mesh): 8.6 min on 16 vCPUs (AMD EPYC).", "pydefect, finite-size charge corrections, 8 runs: 2 s each on 4 vCPUs (Intel Xeon), summing to 16 s.", "Its runs, timed or not, include those on the perfect crystal, and the semilocal search for the defect's structures."]}}